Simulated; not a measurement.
{"formula": "K3Sr2PuO6", "space_group": "C2/m", "property": "magnetic ordering temperature, exchange couplings and magnons", "method": {"name": "r²SCAN+U (U = 1 eV on Pu) fit to collinear orders' energies, with a classical Monte Carlo", "program": "The DFT code and UppASD 6.0.2", "known_error": "Our tests had too few crystals with such spins to give its error."}, "notes": ["These values belong to the calculated collinear order, which may well not be the real one, and another order would have others.", "The couplings are from the energies of collinear orders, with the relaxed crystal held. 10 runs were made, in cells of up to 24 atoms. The k-meshes have 24 to 32 points.", "The Curie–Weiss temperature is much rougher than an ordering temperature, and can have the wrong sign where couplings compete.", "With the same couplings, quantum spins S would have mean-field and Curie–Weiss temperatures (S + 1)/S times as large as these classical ones.", "With a U the couplings and magnons may still be too strong. Classical spins order too low, which can hide that in the temperature.", "The remaining notes are on the crystal's structure and ground state.", "r²SCAN+U can choose the wrong magnetic order, or give one to a crystal that really has none."], "caution": "Some of these results are doubtful; see the notes after them.", "values": {"curie_temperature_K": null}, "structure": {"cell": {"a": 6.264, "b": 10.842, "c": 6.526, "beta": 108.82}, "sites": [["K", "2a", 0, 0, 0], ["K", "4g", 0, 0.3329, 0], ["Sr", "4h", 0, 0.1667, 0.5], ["Pu", "2d", 0, 0.5, 0.5], ["O", "4i", 0.2745, 0, 0.6923], ["O", "8j", 0.2104, 0.3545, 0.6942]], "relaxed_in": "r²SCAN+U (U = 1 eV on Pu)", "starting_structure": "a calculated one from the Alexandria database"}, "ground_state": {"method": "r²SCAN+U", "program": "dft", "energy_above_hull_meV_per_atom": 0, "magnetic_order": "ferromagnetic", "kind_of_order_is_decided_in_this_method": false}, "notes_on_the_results": {"notes": ["Because of the f moments of Pu, none of the figures below is given as a value.", "They are fitted to E = −Σ J e·e over pairs of unit vectors, so a positive J favours parallel spins. There are 5 couplings, out to 8.3 Å, which take in those of longer bonds. They have as many terms as there are energies, so nothing tests the fit. The spins are Pu 3.0 μB, by the orders' net moments. Spin–orbit coupling is left out, and the functional describes the f moments of Pu badly, so what follows may be far from the truth. One of the orders lies 0.11 meV per spin below the calculated order.", "The chief couplings in meV, each with the first atom's number of such neighbours: Pu–Pu −0.02 (6 at 6.26 Å), 0.00 (2 at 6.53 Å), −0.01 (2 at 7.45 Å), 0.00 (4 at 8.28 Å).", "All of one atom's couplings add up to: Pu −0.14 meV.", "Cooled in UppASD, the model ends in a spiral with a period of about 8.5 Å, 0.12 meV per spin below this order. In that state the Pu–Pu pairs at 6.26 Å that are parallel in this order have a mean cosine of −0.48, and the Pu–Pu pairs at 7.45 Å that are parallel in this order have a mean cosine of −0.79.", "In a classical Monte Carlo (UppASD) the cooled state orders at 0.22 K, against 0.36 K in mean field. That state isn't the collinear order that was calculated. The Curie–Weiss temperature is −0.53 K for these classical spins.", "The remaining notes are on the crystal's structure and ground state.", "The ground state's moments on plutonium are the spins alone, without the orbital moments that spin–orbit coupling brings. The real moments on plutonium, and their order, may be quite different, or they may vanish.", "The magnetic order is undecided, since the lowest states are too close to rank with confidence."]}, "run_times": {"this_property": ["r²SCAN+U single point, 8 runs (24 atoms, spin-polarised): from 22 s (30 k-points) to 46 s (32 k-points) on 16 vCPUs (Intel Xeon), summing to 4.5 min.", "r²SCAN+U single point, 2 runs (24 atoms, 24 k-points, spin-polarised): 73 s to 2.0 min each on 4 vCPUs (Intel Xeon).", "UppASD, classical Heisenberg Monte Carlo temperature scan with the model's ground state (1 spin and 7 couplings per cell, supercells of some thousands of spins): 39 s on 16 vCPUs (AMD EPYC).", "Together these used 96 vCPU-minutes."]}}